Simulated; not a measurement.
{"formula": "CrMnNi14", "space_group": "P4/mmm", "property": "orbital make-up of the electronic states", "method": {"name": "r²SCAN, with Löwdin's projections of the states", "program": "our DFT code", "known_error": "In our tests on 61 crystals, our DFT code and VASP agreed within 0.05 eV on a centre and 1 point on a share nine times in ten, but another choice of orbitals often changes a share by 10 to 60% of itself, and typically moves a centre by 0.1 eV, or by 0.3 for an early metal's d and 0.7 for a metal's p."}, "notes": ["Our DFT code projects the states on free atoms' orbitals, made orthogonal by Löwdin's method, and our own script averages over energy, so counts and shares are approximate.", "A shell's centre is the mean energy of the middle 80% of its filled states, over all its element's atoms, and its marks are the means around their 10% and 90% points. Its count includes its share of the bonds, so a formally empty shell has one too.", "Energies are from the Fermi level, and states are counted down to −12 eV, or −17 for Cr 3d. A shell may have gaps between its marks, so its centre is a mean and needn't be a level. Weight in a distant band can pull a mark far out, and the centre too.", "Densities of states are of both spins, and are converged to about 5%, except beside narrow peaks and in dips. Those at the Fermi level are averaged over about 0.1 eV, so beside a steep edge they take in its tail.", "The rest of the states lies in shells that aren't named, such as most elements' outer s, or in no orbital, as between the atoms. Most metals' empty p shells aren't projected on, so their neighbours' counts and shares take in part of that weight.", "The remaining notes are on the crystal's structure and ground state.", "r²SCAN puts the magnetic metals Cr, Fe and Co too low in energy beside many of their compounds, so one that has been made can seem unstable, most of all where that element is among its competing phases.", "r²SCAN can give a metal moments that are too large, or that the real one lacks, and can choose the wrong order."], "caution": "The crystal's structure or ground state is in some doubt; see the notes after the results.", "values": {"filled_shells": {"Cr 3d": {"electrons_per_atom": 5.2, "centre_eV": -1.88, "lower_mark_eV": -4.5, "upper_mark_eV": -0.2}, "Mn 3d": {"electrons_per_atom": 5.7, "centre_eV": -2.6, "lower_mark_eV": -4.7, "upper_mark_eV": -0.8}, "Ni 3d": {"electrons_per_atom": 8.8, "centre_eV": -2.3, "lower_mark_eV": -4.2, "upper_mark_eV": -0.8}}, "states_at_the_fermi_level_per_eV_per_atom": 1.28, "mean_states_per_eV_per_atom_in_ranges_from_the_fermi_level": {"−1.5 to 0 eV": 1.79, "−0.3 to 0 eV": 1.16, "0 to 0.3 eV": 1.11, "0 to 1.5 eV": 0.58}, "shares_at_the_fermi_level_percent": {"Ni 3d": 81, "Cr 3d": 11, "Mn 3d": 1, "the rest": 7}, "states_at_the_fermi_level_per_eV_per_atom_of_its_element": {"Cr 3d": 2.2, "Mn 3d": 0.3, "Ni 3d": 1.18}}, "structure": {"cell": {"a": 4.966, "c": 7.047}, "sites": [["Cr", "1a", 0, 0, 0], ["Mn", "1c", 0.5, 0.5, 0], ["Ni", "1b", 0, 0, 0.5], ["Ni", "1d", 0.5, 0.5, 0.5], ["Ni", "2e", 0, 0.5, 0.5], ["Ni", "2f", 0, 0.5, 0], ["Ni", "8r", 0.2496, 0.2496, 0.2563]], "relaxed_in": "r²SCAN", "starting_structure": "a calculated one from the Alexandria database"}, "ground_state": {"method": "r²SCAN", "program": "our DFT code", "energy_above_hull_meV_per_atom": 29, "magnetic_order": "ferromagnetic", "kind_of_order_is_decided_in_this_method": false}, "notes_on_the_results": {"notes": ["Within 1.5 eV of the Fermi level the density of states, per eV and atom and averaged over about 0.1 eV, is highest (2.87) at −1.10 eV. Within 1.5 eV of the Fermi level it is lowest (0.22) at +1.15 eV.", "The remaining notes are on the crystal's structure and ground state.", "The magnetic order is undecided, since the lowest states are too close to rank with confidence."]}, "run_times": {"this_property": ["Our DFT code, r²SCAN single point with density of states (16 atoms, 245 k-points, 1,690-point k-mesh for the density of states, spin-polarised): 70 s on 16 vCPUs (Intel Xeon)."]}}